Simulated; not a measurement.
{"formula": "Fe2AlO4", "space_group": "Fd-3m", "property": "surface energy and work function", "of": {"face": "(1 1 0)", "terminations": ["FeO2, with FeAlO2 at 1.46 Å beneath it as cut", "FeAlO2, with FeO2 at 1.46 Å beneath it as cut"]}, "method": {"name": "r²SCAN on a slab", "program": "dft", "known_error": "In our r²SCAN tests on four faces of Fe and Ni, work functions were 0.25 to 1.0 eV too low, and Fe's mean surface energy matched measurement; other magnets' are untested."}, "notes": ["The slab was started in the crystal's magnetic order, and no other was tried at the face.", "The surface stress is rough: in our test on one face of a metal, it went from 0.8 to 1.9 N/m with the mesh and the thickness.", "The moments are sizes, for each element's outermost atoms, however deep those lie. Each is within a sphere whose radius is about 0.4 of its atom's shortest bond, so a change in that bond at the face changes the value by that alone.", "The cut breaks 16.6 Fe–O (2.07 Å) and 4.1 Al–O (1.79 Å) bonds per nm², for the two new faces together.", "The slab's two sides differ, so its energy and stress are their means, and any pair of numbers is in the order of the terminations.", "The slab's atoms weren't shaken in DFT, so any distortion that orders the orbitals at the face may have been missed. In our tests with a U on six faces whose ions have a choice of orbitals, shaking lowered two surface energies, by 12 and 23%.", "The slab is bare and stoichiometric. A learned potential (PET-OMat) chose its cut and starting positions, from which r²SCAN relaxed it, with its middle held. A reconstruction may have been missed, and no other thickness was tried.", "The remaining notes are on the crystal's structure and ground state.", "Without a U, r²SCAN can turn an insulating oxide or halide with moments into a metal.", "r²SCAN can give a metal moments that are too large, or that the real one lacks, and can choose the wrong order.", "r²SCAN puts the magnetic metals Cr, Fe and Co too low in energy beside many of their compounds, so this crystal's energy above the hull may be too high."], "caution": "Some of these results are doubtful; see the notes after them.", "structure": {"origin_choice": 2, "cell": {"a": 8.266}, "sites": [["Fe", "16c", 0, 0, 0], ["Al", "8b", 0.375, 0.375, 0.375], ["O", "32e", 0.2503, 0.2503, 0.2503]], "relaxed_in": "r²SCAN", "starting_structure": "a calculated one from the Materials Project", "slab": {"atoms": 56, "thickness_A": 11.7, "surface_cell": {"a": 5.85, "b": 8.27, "gamma": 90.0}}}, "values": {"mean_surface_energy_J_per_m2": 1.62, "work_function_eV": [5.4, 3.72], "mean_tensile_surface_stress_averaged_over_directions_N_per_m": -0.2, "outer_atoms_move_out_from_slab_middle_A": [{"O": -0.09, "Fe": -0.2}, {"Al": -0.34, "O": 0.13, "Fe": -0.07}], "moment_within_spheres_of_topmost_atoms_μB": [{"Fe": 3.43}, {"Fe": 3.28}], "their_moment_within_spheres_in_the_crystal_μB": [{"Fe": 3.75}, {"Fe": 3.75}]}, "ground_state": {"method": "r²SCAN", "program": "dft", "energy_above_hull_meV_per_atom": 65, "magnetic_order": "ferromagnetic"}, "notes_on_the_results": {"notes": ["In r²SCAN+U (U = 2.5 eV on Fe) the crystal has a gap of 0.14 eV. Here it's relaxed and cut without the U, which our slabs keep only for closed shells, or for magnets with a clear gap. The slab's d or f electrons may still have settled in other orbitals than the crystal's, which isn't checked directly.", "Another cut of this face gives 1.33 J/m².", "The remaining notes are on the crystal's structure and ground state.", "The Fe ions lie on a symmetry axis and, by a rough count from the net moment, may have their d level partly filled, and no run started from a Jahn–Teller distortion that alternates from ion to ion. So r²SCAN could have missed a gap that needs such a distortion, or an order of the orbitals or charges."]}, "run_times": {"this_property": ["The learned potential PET-OMat, first guess at the structure, which DFT may not use (14 atoms): 13 s on 4 vCPUs (AMD EPYC).", "The learned potential PET-OMat, screening and relaxations of candidate slabs, 4 runs: from 94 s (at most 96 atoms, 1 face) to 6.9 min (at most 96 atoms, 6 faces) on 16 vCPUs (AMD EPYC), summing to 19 min.", "r²SCAN relaxation in a fixed cell, 6 runs (spin-polarised, cell with vacuum): from 82 s (56 atoms, 35 k-points, 7 steps) to 10 min (42 atoms, 49 k-points, 10 steps) on 16 vCPUs, summing to 23 min.", "r²SCAN single point, 10 runs (spin-polarised): from 42 s (14 atoms, 1,610 k-points) to 3.4 min (84 atoms, 60 k-points, cell with vacuum) on 16 vCPUs, summing to 17 min.", "Together these used 16 vCPU-hours.", "These runs were for 6 cuts of its faces together."]}}